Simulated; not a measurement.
{"formula": "LiCaPb", "space_group": "P-6m2", "property": "Bader charges", "method": {"name": "r²SCAN, with Bader's analysis of the density", "program": "our DFT code", "known_error": "In our tests on over 100 crystals, our DFT code's and VASP's mean charges of an element differed by 0.01 e in the median, and by about 0.3 e at most, in perchlorates, where our DFT code's match a calculation with all the electrons."}, "notes": ["Sites are numbered by element in the order of the structure's list, and are given only where an element's atoms differ by 0.05 e or more.", "A Bader charge is not an oxidation state: in a salt it's usually smaller, and in an alloy it also counts how the atoms share the space.", "Our own script averages the atoms' charges, and gives any maximum of the density on a bond between two like atoms of a non-metal or metalloid to those atoms.", "Electrons between the atoms, as in an electride, count as an atom's unless the density has a maximum there.", "The values leave out spin–orbit coupling."], "values": {"mean_charges_e": {"Li": 0.85, "Ca": 1.33, "Pb": -2.18}, "charges_of_unlike_sites_e": {"Pb1": -2.52, "Pb2": -2.0}, "mean_basin_volumes_Å3": {"Li": 4.2, "Ca": 16.3, "Pb": 56.9}}, "structure": {"cell": {"a": 4.946, "c": 10.957}, "sites": [["Li", "1a", 0, 0, 0], ["Li", "2h", "1/3", "2/3", 0.3039], ["Ca", "1f", "2/3", "1/3", 0.5], ["Ca", "2i", "2/3", "1/3", 0.1662], ["Pb", "1c", "1/3", "2/3", 0], ["Pb", "2g", 0, 0, 0.3478]], "relaxed_in": "r²SCAN", "starting_structure": "a measured one from the Crystallography Open Database"}, "ground_state": {"method": "r²SCAN", "program": "our DFT code", "energy_above_hull_meV_per_atom": 0, "magnetic_order": "none"}, "repeats": [{"of": "Bader's analysis", "report": ["The program critic2 divided VASP's r²SCAN density of our DFT code's structure among the atoms by Bader's method.", "Bader charges, in e, as each element's mean: Li +0.84, Ca +1.32 and Pb −2.17.", "Where an element's atoms differ, their charges by site are: Pb1 −2.51 and Pb2 −2.00."]}], "run_times": {"this_property": ["Our DFT code, r²SCAN single point with Bader charges (9 atoms, 500 k-points): 21 s on 4 vCPUs (AMD EPYC)."]}}